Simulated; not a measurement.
{"formula": "AgCd2InS4", "space_group": "Cm", "property": "surface energy and band edges", "of": {"face": "(0 1 0)", "termination": "AgCd2InS4, with AgCd2InS4 at 2.05 Å beneath it as cut"}, "method": {"name": "r²SCAN+rVV10 on a slab, with HSE06 for the band edges that are marked so", "program": "dft", "known_error": "In our tests on ten faces, ionisation energies were on average 0.4 eV off in HSE06 and 0.8 in r²SCAN, and up to 1.1 and 1.7 too low (MgO), and seven faces' affinities 0.3 and 0.4 eV off on average, and up to 0.9 and 1.2; the surface energy is untested."}, "notes": ["The cut breaks 4.2 Cd–S (2.48 to 2.57 Å), 2.1 Ag–S (2.52 Å) and 2.1 In–S (2.53 Å) bonds per nm², for the two new faces together.", "The slab is bare and stoichiometric. A learned potential (PET-OMat) chose its cut and starting positions, from which r²SCAN+rVV10 relaxed it, with its middle held. A reconstruction may have been missed.", "The remaining notes are on the crystal's structure and ground state.", "r²SCAN+rVV10 puts Cu's and Ag's filled d levels too high, so such a compound's gap is typically 0.6 to 1.1 eV too narrow, and can close."], "values": {"surface_energy_J_per_m2": 0.53, "ionisation_energy_eV": 5.55, "electron_affinity_eV": 4.98, "ionisation_energy_hse06_eV": 5.99, "electron_affinity_hse06_eV": 4.73, "gap_at_face_eV": 0.57, "tensile_surface_stress_averaged_over_directions_N_per_m": 0.3, "outer_atoms_move_out_from_slab_middle_A": {"Ag": -0.61, "Cd": {"least": -0.49, "greatest": -0.35}, "In": -0.55, "S": {"least": 0.01, "greatest": 0.31}}}, "structure": {"cell": {"a": 15.053, "b": 4.11, "c": 7.151, "beta": 116.96}, "sites": [["Ag", "2a", 0, 0, 0], ["Cd", "2a", 0.2413, 0, 0.5728], ["Cd", "2a", 0.7507, 0, 0.0965], ["In", "2a", 0.4919, 0, 0.5238], ["S", "2a", 0.1868, 0, 0.1893], ["S", "2a", 0.4279, 0, 0.7795], ["S", "2a", 0.6784, 0, 0.6935], ["S", "2a", 0.9433, 0, 0.2934]], "relaxed_in": "r²SCAN+rVV10", "starting_structure": "a calculated one from the Materials Project", "slab": {"atoms": 64, "thickness_A": 16.4, "surface_cell": {"a": 7.15, "b": 13.42, "gamma": 88.6}}}, "ground_state": {"method": "r²SCAN+rVV10", "program": "dft", "energy_above_hull_meV_per_atom": 27, "magnetic_order": "none"}, "run_times": {"this_property": ["The learned potential PET-OMat, first guess at the structure, which DFT may not use (8 atoms): 9 s on 4 vCPUs (Intel Xeon).", "The learned potential PET-OMat, screening and relaxations of candidate slabs, 5 runs (at most 128 atoms): from 54 s (1 face) to 5.2 min (14 faces) on 16 vCPUs, summing to 10 min.", "r²SCAN+rVV10 single point, 19 runs: from 16 s (16 atoms, 96 k-points) to 3.9 min (64 atoms, 49 k-points, cell with vacuum) on 16 vCPUs, summing to 23 min.", "r²SCAN+rVV10 single point (16 atoms, 16 k-points, cell with vacuum): 18 s on 4 vCPUs (AMD EPYC).", "r²SCAN+rVV10 single point, 2 runs (8 atoms): 29 s (168 k-points) and 40 s (160 k-points) on 4 vCPUs (Intel Xeon).", "r²SCAN+rVV10 single point, 3 runs: from 15 s (16 atoms, 28 k-points, cell with vacuum) to 18 s (16 atoms, 96 k-points) on 16 vCPUs (AMD EPYC), summing to 48 s.", "r²SCAN+rVV10 relaxation in a fixed cell (16 atoms, 18 k-points, cell with vacuum, 5 steps): 61 s on 4 vCPUs (AMD EPYC).", "r²SCAN+rVV10 relaxation in a fixed cell, 3 runs (cell with vacuum): from 28 s (24 atoms, 18 k-points, 5 steps) to 81 s (64 atoms, 8 k-points, 6 steps) on 16 vCPUs (AMD EPYC), summing to 2.8 min.", "r²SCAN+rVV10 single point with band energies, 2 runs (cell with vacuum): 50 s (24 atoms, 28 k-points, bands at 32 k-points) and 2.4 min (64 atoms, 12 k-points, bands at 17 k-points) on 16 vCPUs (AMD EPYC).", "r²SCAN+rVV10 single point with band energies, 2 runs (8 atoms, bands at 1 k-point): 13 s (80 k-points) and 15 s (108 k-points) on 4 vCPUs (AMD EPYC).", "HSE06 single point, 3 runs: from 23 s (8 atoms, 80 k-points) to 3.3 min (40 atoms, 6 k-points, cell with vacuum) on 16 vCPUs (AMD EPYC), summing to 4.5 min.", "Together these used 12 vCPU-hours.", "These runs were for 7 cuts of its faces together."]}}